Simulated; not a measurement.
{"formula": "PbRhTeO6", "space_group": "P-31c", "property": "magnetic ground state among collinear orders", "method": {"name": "r²SCAN", "program": "dft", "known_error": "On insulators without a U in our tests, it told rightly whether a magnet has a net moment or is an antiferromagnet in 124 of 135, missed measured ordered moments by 0.4 μB on average, and gave an order to 9 of 22 that really have none. Its competing phases and elements may have used any of our builds. Put on one zero, their energies agreed within 0.13 meV per atom in nine of ten, but about one magnetic run in fifty ended in another state."}, "notes": ["The moments are spins alone, and a site's is that within a sphere whose radius is about 0.4 of its atom's shortest bond. That holds only a third to three quarters of a 4d or 5d ion's spin.", "The values with spin–orbit coupling rest on a further run, with no atom moved and the spins started along c. All the others leave it out.", "The magnetic orders were compared without spin–orbit coupling, which is strong on Rh, and can change which is lowest."], "caution": "Some of these results are doubtful; see the notes after them.", "structure": {"cell": {"a": 5.226, "c": 10.734}, "sites": [["Pb", "2b", 0, 0, 0], ["Rh", "2c", "1/3", "2/3", 0.25], ["Te", "2d", "2/3", "1/3", 0.25], ["O", "12i", 0.0064, 0.3792, 0.6485]], "relaxed_in": "r²SCAN", "starting_structure": "a calculated one from the Alexandria database"}, "values": {"magnetic_order": "antiferromagnetic", "kind_of_order_is_decided_in_this_method": true, "net_moment_μB_per_formula_unit": 0.0, "site_moments_μB": {"Rh": [0.46, -0.46], "O": [0.12, -0.12, 0.0]}, "with_spin_orbit": {"sizes_of_spin_moments_μB": {"Rh": 0.45}}, "without_it_on_the_same_k_points": {"sizes_of_spin_moments_μB": {"Rh": 0.46}}, "list_of_orders_from_another_structure_or_filling": [{"order": "parallel spins", "energy_meV_per_magnetic_atom": 0}, {"order": "spins opposed in none of the Rh–Rh pairs at 5.22 Å and half at 6.13 Å", "energy_meV_per_magnetic_atom": 3.2}, {"order": "spins opposed in 2/3 of the Rh–Rh pairs at 5.22 Å and 2/3 at 6.13 Å", "energy_meV_per_magnetic_atom": 9.7}, {"order": "spins opposed in none of the Rh–Rh pairs at 5.22 Å and all at 6.13 Å", "energy_meV_per_magnetic_atom": 10.1}, {"order": "the ground state's order (spins opposed in 2/3 of the Rh–Rh pairs at 5.22 Å and half at 6.13 Å)", "energy_meV_per_magnetic_atom": 11.1}]}, "ground_state": {"method": "r²SCAN", "program": "dft", "energy_above_hull_meV_per_atom": 19}, "notes_on_the_results": {"notes": ["By their coarse meshes of k-points, the list's energies can be several meV off.", "The runs in the list of orders had another structure, spin state or filling of the orbitals than the ground state, so their energies don't measure the coupling of its spins.", "Spins are opposed in 2/3 of the Rh–Rh pairs at 5.23 Å and in half at 6.16 Å.", "This is the lowest state found from nine collinear starts. The list's distances and energies, per Rh, are from rougher runs with fewer k-points, on the structure to which parallel spins first relaxed. With the two compared states relaxed and with the full k-points, this state lies 8.4 meV per Rh below parallel spins. The list leaves out further states, from +14.3 up.", "Parallel spins gain 20 meV per Rh on leaving the crystal's symmetry, under which the electrons share a degenerate level's orbitals equally. That comes from filling some of those orbitals rather than others, together with the distortion, and mostly from the filling if the atoms hardly move. The comparison of the orders allows for it.", "In its magnetic order, a distortion strains the crystal by up to 1.4% and shifts atoms by up to 0.05 Å, which is averaged out in the structure that is given. Before that averaging, Rh has 6 O (2 at 1.95, 1 at 2.01 and 3 at 2.02 Å).", "The ground state's band edges weren't searched for again with spin–orbit coupling, so its gap with that may be too wide.", "Without a U, the gap in r²SCAN of a compound with moments on an open d shell can be several times too narrow."]}}